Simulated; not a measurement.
{"formula": "Sr3Al4O9", "space_group": "P-1", "property": "relaxed structure and formation energy", "method": {"name": "r²SCAN", "program": "dft", "known_error": "On oxides and halides in our tests, it missed measured formation enthalpies by 0.07 eV per atom and volumes by 1% on average. Its competing phases and elements may have used one too. Put on one zero, their energies agreed within 0.13 meV per atom in nine of ten, but about one magnetic run in fifty ended in another state."}, "notes": ["A learned potential took the relaxation's first steps, and DFT finished it. No distortion of lower symmetry was looked for, except any that an order of spins or orbitals brings, so the crystal may be unstable against one.", "The hull is built from a list of measured and predicted phases of these elements, in the same method. Most of those were relaxed by a learned potential and then loosely by DFT, which in a few left the potential's cell as it was.", "A label such as Sr1 counts that element's sites, in the structure's order.", "The formation energy is relative to fcc Sr (ferromagnetic in r²SCAN, unlike the real metal; the moments lower that metal by about 8 meV per Sr atom), fcc Al and O₂ molecules.", "Our list of phases has no other structure of this formula, so none was compared.", "The gap in r²SCAN is typically 20 to 30% too narrow, by our tests."], "structure": {"cell": {"a": 6.631, "b": 7.902, "c": 9.542, "alpha": 84.87, "beta": 73.1, "gamma": 73.84}, "sites": [["Sr", "2i", 0.0526, 0.0564, 0.1901], ["Sr", "2i", 0.1812, 0.5686, 0.1693], ["Sr", "2i", 0.3081, 0.2129, 0.4568], ["Al", "2i", 0.2556, 0.7386, 0.4395], ["Al", "2i", 0.3306, 0.5546, 0.7354], ["Al", "2i", 0.3986, 0.1757, 0.8008], ["Al", "2i", 0.4335, 0.8121, 0.9189], ["O", "2i", 0.0265, 0.8097, 0.3748], ["O", "2i", 0.2056, 0.7211, 0.6301], ["O", "2i", 0.2137, 0.3771, 0.7786], ["O", "2i", 0.2586, 0.0194, 0.8881], ["O", "2i", 0.297, 0.6557, 0.901], ["O", "2i", 0.3024, 0.2384, 0.1959], ["O", "2i", 0.3904, 0.5237, 0.3621], ["O", "2i", 0.4152, 0.8036, 0.1064], ["O", "2i", 0.4347, 0.8818, 0.3816]], "relaxed_in": "r²SCAN", "before_relaxation": {"source": "a guess, made by putting other elements into another crystal's structure, and relaxing or resizing it with learned potentials", "space_group": "P-1", "cell": {"a": 6.645, "b": 7.898, "c": 9.537, "alpha": 84.92, "beta": 72.69, "gamma": 74.21}, "sites": [["Sr", "2i", 0.0523, 0.057, 0.19], ["Sr", "2i", 0.18, 0.5676, 0.1696], ["Sr", "2i", 0.3108, 0.2132, 0.4578], ["Al", "2i", 0.2549, 0.7375, 0.4392], ["Al", "2i", 0.3309, 0.5542, 0.7363], ["Al", "2i", 0.3997, 0.1757, 0.8013], ["Al", "2i", 0.4322, 0.8125, 0.9189], ["O", "2i", 0.0266, 0.8079, 0.3752], ["O", "2i", 0.2073, 0.719, 0.63], ["O", "2i", 0.2145, 0.3758, 0.7799], ["O", "2i", 0.2582, 0.0194, 0.8892], ["O", "2i", 0.2935, 0.657, 0.902], ["O", "2i", 0.3032, 0.2375, 0.1962], ["O", "2i", 0.3896, 0.5231, 0.3609], ["O", "2i", 0.4144, 0.8034, 0.1065], ["O", "2i", 0.4336, 0.8822, 0.3816]]}}, "values": {"formation_energy_eV_per_atom": -3.296, "energy_above_hull_meV_per_atom": 0, "cohesive_energy_eV_per_atom": 6.13, "band_gap_eV": 4.53, "gap_is_direct": false, "least_direct_gap_eV": 4.65, "density_g_per_cm3": 3.72, "volume_Å3_per_atom": 14.36, "magnetic_order": "none", "dimensions_of_bonding": 3, "is_polar": false, "nearest_neighbours_Å": {"Al–O": 1.73, "Sr–O": 2.37}, "neighbours": {"Sr1": "7 O at 2.47 to 3.03 Å [1 more O at 3.46 Å]", "Sr2": "6 O at 2.44 to 2.66 Å [distorted SrO₆ trigonal prism; 1 more O at 3.32 Å]", "Sr3": "5 O at 2.37 to 2.68 Å [distorted SrO₅ square pyramid; 2 more O at 3.26 to 3.27 Å]", "Al1, Al2, Al3 and Al4": "4 O at 1.73 to 1.80 Å [AlO₄ tetrahedron, angles 103 to 116°]", "O1 and O6": "1 Al at 1.73 to 1.74 Å and 3 Sr at 2.37 to 2.63 Å", "O2 and O3": "2 Al at 1.75 to 1.76 Å (114 to 129° apart) and 1 Sr at 2.44 to 2.47 Å", "O4, O7, O8 and O9": "2 Al at 1.75 to 1.80 Å (109 to 131° apart) and 2 Sr at 2.54 to 2.81 Å", "O5": "2 Al at 1.76 and 1.77 Å (125° apart) and 2 Sr at 2.54 and 3.03 Å"}, "shortest_distances_of_other_pairs_Å": {"Al–Al": 2.92, "Sr–Al": 3.23, "Sr–Sr": 3.72}, "lowest_mixture_of_other_formulas": [{"formula": "SrAl2O4", "space_group": "P2_1", "share_of_atoms": 0.688, "formation_energy_eV_per_atom": -3.323, "structure_is_from": "the Materials Project"}, {"formula": "Sr10Al6O19", "space_group": "C2/c", "share_of_atoms": 0.312, "formation_energy_eV_per_atom": -3.199, "structure_is_from": "the Materials Project"}], "energy_above_that_mixture_meV_per_atom": -11}, "notes_on_the_results": {"notes": ["Through its 7 O, Sr1 shares edges with 2 Sr and 3 Al, and corners with 4 Sr and 6 Al. Through its 6 O, Sr2 shares edges with 2 Sr and 2 Al, and corners with 3 Sr (Sr–O–Sr 113 to 120°) and 6 Al. Through its 5 O, Sr3 shares edges with 2 Sr, and corners with 3 Sr (Sr–O–Sr 103 to 123°) and 8 Al. Through its 4 O, each Al shares edges with 0 to 3 Sr, and corners with 3 to 7 Sr and 3 to 4 Al (Al–O–Al 109 to 131°).", "The relaxed crystal is itself among the listed phases, one built by analogy with a form of Sr₃Ga₄O₉.", "No moments survive from a start with parallel spins.", "The band gap is indirect, from a point near k = (0.53, 0.33, −0.15) to Γ. The least direct gap lies at Γ. Here k is in the reciprocal axes of the conventional cell."]}, "run_times": {"relaxation_and_ground_state": ["The learned potential PET-MAD, first guess at the structure, which DFT may not use (32 atoms): 20 s on 4 vCPUs (AMD EPYC).", "r²SCAN single point, 2 runs (32 atoms): 10 s (24 k-points, spin-polarised) and 16 s (96 k-points) on 16 vCPUs (AMD EPYC).", "r²SCAN relaxation (32 atoms, 24 k-points, 5 steps): 11 s on 16 vCPUs (AMD EPYC).", "r²SCAN single point with band energies, 2 runs (32 atoms, 24 k-points): 11 s (bands at 22 k-points) and 23 s (bands at 105 k-points) on 16 vCPUs (AMD EPYC).", "Together these used 20 vCPU-minutes."]}}